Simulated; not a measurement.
{"formula": "OsS2", "space_group": "Pa-3", "property": "an insulator's gap by self-consistent GW, with excitons in the screening", "method": {"name": "QSGW with the vertex, starting from the crystal as relaxed in r²SCAN", "program": "VASP 6.6.1; our DFT code", "as_run": ["QSGW with the vertex, by VASP on top of our DFT code's G₀W₀, on the structure that r²SCAN relaxed in our DFT code, without spin–orbit coupling or phonons. Starting from HSE06, the levels and orbitals are iterated in both G and the screening, first plainly and then with the attraction between electrons and holes in the screening."], "by_quantity": ["band gap, least direct gap: QSGW with the vertex"], "in_general": "Quasiparticle self-consistent GW, with a vertex that adds the attraction between electrons and holes to its screening, and so removes most of plain QSGW's excess. A like method missed measured gaps by 0.3 eV on average over 101 crystals (Großmann and colleagues, 2025). Spin–orbit coupling and phonons, which both narrow gaps, are left out. Our DFT code calculates the first step and VASP the further cycles. Our own scripts extrapolate the first step in plane waves and k-points, add the cycles' change, corrected for their coarse mesh, and interpolate onto denser bands."}, "notes": ["QSGW with the vertex, by VASP on top of our DFT code's G₀W₀, on the structure that r²SCAN relaxed in our DFT code, without spin–orbit coupling or phonons. Starting from HSE06, the levels and orbitals are iterated in both G and the screening, first plainly and then with the attraction between electrons and holes in the screening.", "The attraction between electrons and holes makes the electrons screen more strongly, and that is what narrows the gap."], "values": {"band_gap_by_QSGW_with_the_vertex_in_eV": 0.89, "least_direct_gap_by_QSGW_with_the_vertex_in_eV": 1.32}, "structure": {"cell": {"a": 5.638}, "sites": [["Os", "4a", 0, 0, 0], ["S", "8c", 0.385, 0.385, 0.385]], "relaxed_in": "r²SCAN", "starting_structure": "a measured one from the Crystallography Open Database"}, "notes_on_the_results": {"notes": ["Band gap by QSGW with the vertex: 0.89 eV, indirect, from a point near k = (0.45, 0, 0) to Γ. The least direct gap is 1.32 eV, at Γ. Here k is in the reciprocal axes of the conventional cell.", "Between the two edge states HSE06 gives a gap of 0.77 eV, one step of GW from it gives 0.72, QSGW gives 0.97 and QSGW with the vertex gives 0.89.", "Spin–orbit coupling narrows r²SCAN's gap by 0.07 eV, which isn't included."], "on_the_method": {"caveats": ["The vertex's step is from 8 k-points, with 40 filled bands and 31 empty ones. The numerical error is about ±0.23 eV, its largest part from the wide broadening with which the cycles were run."], "uncertainty_of_the_calculation": {"band gap": "0.23 eV"}}}, "run_times": {"this_calculation": ["Our DFT code, G₀W₀@HSE06 quasiparticle energies with their ground state, 2 runs (12 atoms, 463 bands, 100 eV screening cutoff): 76 s (4 k-points) and 7.0 min (32 k-points) on 4 vCPUs (Intel Xeon).", "Our DFT code, G₀W₀@HSE06 quasiparticle energies with their ground state, 4 runs (12 atoms): from 60 s (4 k-points, 494 bands, 105 eV screening cutoff) to 25 min (4 k-points, 1,762 bands, 260 eV screening cutoff) on 16 vCPUs (Intel Xeon), summing to 32 min.", "Our DFT code, r²SCAN single point with band energies, 4 runs (12 atoms): from 3 s (128 k-points, bands at 1 k-point) to 5 s (5×5×5 k-mesh, bands at 8 k-points) on 4 vCPUs, summing to 17 s.", "Our DFT code, r²SCAN+SOC single point with band energies (12 atoms, 5×5×5 k-mesh, with a search for the band edges over many further k-points): 6 s on one H100 GPU.", "Our DFT code, r²SCAN+SOC single point with band energies (12 atoms, 5×5×5 k-mesh, bands at 8 k-points): 11 s on 16 vCPUs (AMD EPYC)."]}}